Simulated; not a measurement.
{"formula": "La2SiCl2", "space_group": "P-3m1", "property": "effective masses", "method": {"name": "r²SCAN+rVV10 without spin–orbit coupling or phonons, as the bare bands' conductivity masses, averaged over each edge's carriers at 300 K", "program": "The DFT code and BoltzTraP2 26.3.1", "known_error": "In our tests against HSE06 with spin–orbit coupling, r²SCAN's mean masses were 8% off for the electrons of 12 semiconductors and 13% off for the holes of nine, which were mostly too light."}, "notes": ["A carrier's mass is the harmonic mean over directions.", "The distance to the next band is the least at one k-point, among the states within 0.1 eV of the edge.", "Spin–orbit coupling splits a degenerate valence top, and can make the holes' density-of-states mass lighter."], "caution": "The crystal's structure or ground state is in some doubt; see the notes after the results.", "structure": {"cell": {"a": 4.455, "c": 8.404}, "sites": [["La", "2d", "1/3", "2/3", 0.2016], ["Si", "1a", 0, 0, 0], ["Cl", "2d", "1/3", "2/3", 0.6279]], "relaxed_in": "r²SCAN+rVV10", "starting_structure": "a calculated one from the Alexandria database"}, "values": {"electron_mass_mₑ": 0.4, "electron_masses_by_direction_mₑ": {"in the ab plane": 0.33, "along c": 0.62}, "electron_density_of_states_mass_mₑ": 1.1, "effective_density_of_conduction_states_at_300_K_per_cm3": 2.7e+19, "conduction_bottom_at": "M", "distance_to_the_next_conduction_band_eV": 1.66, "hole_mass_mₑ": 1.7, "hole_masses_by_direction_mₑ": {"in the ab plane": 1.2, "along c": 11}, "hole_density_of_states_mass_mₑ": 4.6, "effective_density_of_valence_states_at_300_K_per_cm3": 2.5e+20, "valence_top_at": "Γ", "distance_to_the_next_valence_band_eV": 0.0}, "ground_state": {"method": "r²SCAN+rVV10", "program": "dft", "energy_above_hull_meV_per_atom": 14, "magnetic_order": "none"}, "notes_on_the_results": {"notes": ["Two bands meet at the valence top, to within 5 meV.", "The remaining notes are on the crystal's structure and ground state.", "The crystal's strongest bonds, judged by their lengths, formed layers before its relaxation, and now form a three-dimensional network.", "At its size, the gap in r²SCAN+rVV10 is typically 20 to 40% too narrow, by our tests, and can be under half the real one."]}, "run_times": {"this_property": ["r²SCAN+rVV10 single point with band energies, 2 runs (5 atoms, 196 k-points): 9 s (bands at 50 k-points) and 12 s (bands at 127 k-points) on 4 vCPUs (Intel Xeon).", "r²SCAN+rVV10 single point with band energies, 4 runs (5 atoms, 196 k-points): from 7 s (bands at 253 k-points) to 8 s (bands at 320 k-points) on 16 vCPUs (Intel Xeon), summing to 31 s.", "BoltzTraP2, band interpolation and Boltzmann transport (5 atoms, 3 bands, 604 irreducible k-points): 42 s on 4 vCPUs (AMD EPYC).", "Together these used 12 vCPU-minutes."]}}